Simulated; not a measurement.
{"formula": "La5Ag2Sn", "space_group": "I4/mcm", "property": "Bader charges", "method": {"name": "r²SCAN, with Bader's analysis of the density", "program": "our DFT code", "known_error": "In our tests on over 100 crystals, our DFT code's and VASP's mean charges of an element differed by 0.01 e in the median, and by about 0.3 e at most, in perchlorates, where our DFT code's match a calculation with all the electrons."}, "notes": ["Sites are numbered by element in the order of the structure's list, and are given only where an element's atoms differ by 0.05 e or more.", "A Bader charge is not an oxidation state: in a salt it's usually smaller, and in an alloy it also counts how the atoms share the space.", "Our own script averages the atoms' charges, and gives any maximum of the density on a bond between two like atoms of a non-metal or metalloid to those atoms.", "Electrons between the atoms, as in an electride, count as an atom's unless the density has a maximum there.", "The values leave out spin–orbit coupling."], "caution": "The crystal's structure or ground state is in some doubt; see the notes after the results.", "structure": {"cell": {"a": 8.547, "c": 13.738}, "sites": [["La", "4c", 0, 0, 0], ["La", "16l", 0.1594, 0.6594, 0.1493], ["Ag", "8h", 0.3713, 0.8713, 0], ["Sn", "4a", 0, 0, 0.25]], "relaxed_in": "r²SCAN", "starting_structure": "a calculated one from the Alexandria database"}, "values": {"mean_charges_e": {"La": 1.01, "Ag": -1.52, "Sn": -2.0}, "charges_of_unlike_sites_e": {"La1": 1.15, "La2": 0.98}, "mean_basin_volumes_Å3": {"La": 28.6, "Ag": 32.2, "Sn": 43.3}}, "ground_state": {"method": "r²SCAN", "program": "our DFT code", "energy_above_hull_meV_per_atom": 12, "magnetic_order": "ferromagnetic"}, "notes_on_the_results": {"notes": ["The remaining notes are on the crystal's structure and ground state.", "DFT often gives a metal weak moments that the real one lacks, so this one's may not be real."]}, "run_times": {"this_property": ["Our DFT code, r²SCAN single point with Bader charges (16 atoms, 200 k-points, spin-polarised): 2.1 min on 16 vCPUs (Intel Xeon)."]}}